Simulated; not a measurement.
{"formula": "Ca2Pd4AgAs3", "space_group": "P-4m2", "property": "plasma frequency and Fermi velocity", "method": {"name": "r²SCAN", "program": "The DFT code and BoltzTraP2 26.3.1", "known_error": "In our tests on 28 metals, its plasma frequencies missed the measured ones by 13% in the median and were mostly too high, most of all in the magnets Fe and FeSn, at 1.7 and 2.6 times the measured."}, "notes": ["BoltzTraP2 interpolated the bands from 693 irreducible k-points. The sums over the Fermi surface are at 300 K, without spin–orbit coupling. The plasma frequency is Drude's, unscreened. All electrons are taken to have one mean free path λ, which isn't calculated. Correlations that make electrons heavier are left out."], "values": {"plasma_frequency_eV": 4.04, "rms_fermi_velocity_1e5_m_per_s": 4.87, "resistivity_times_mean_free_path_1e-16_ohm_m2": 15.2, "lowest_plasma_frequency_eV": 3.8, "highest_plasma_frequency_eV": 4.16, "resistivity_times_mean_free_path_along_best_axis_1e-16_ohm_m2": 14.4, "resistivity_times_mean_free_path_along_worst_axis_1e-16_ohm_m2": 16.9}, "structure": {"cell": {"a": 4.251, "c": 10.609}, "sites": [["Ca", "2g", 0, 0.5, 0.2463], ["Pd", "1a", 0, 0, 0], ["Pd", "1b", 0.5, 0.5, 0], ["Pd", "2g", 0, 0.5, 0.6453], ["Ag", "1c", 0.5, 0.5, 0.5], ["As", "1d", 0, 0, 0.5], ["As", "2g", 0, 0.5, 0.8692]], "relaxed_in": "r²SCAN", "starting_structure": "a calculated one from the Alexandria database"}, "ground_state": {"method": "r²SCAN", "program": "dft", "energy_above_hull_meV_per_atom": 81, "magnetic_order": "none"}, "notes_on_the_results": {"notes": ["The plasma frequency is 4.16 eV in the ab plane and 3.80 along c, with a root mean square of 4.04. On their own k-mesh, these sums have 0.51 states per eV and atom at the Fermi level.", "The resistivity times λ is 14.4 × 10⁻¹⁶ Ω m² in the ab plane and 16.9 along c, with a harmonic mean of 15.2."]}, "run_times": {"this_property": ["r²SCAN single point with band energies (10 atoms, 256 k-points, bands at 50 k-points): 59 s on 4 vCPUs (Intel Xeon).", "r²SCAN single point with band energies, 6 runs (10 atoms, 256 k-points): from 16 s (bands at 115 k-points) to 47 s (bands at 320 k-points) on 16 vCPUs (Intel Xeon), summing to 3.5 min.", "BoltzTraP2, band interpolation and Boltzmann transport, 4 runs (10 atoms): from 3 s (6 bands, 50 irreducible k-points) to 6 s (7 bands, 693 irreducible k-points) on 4 vCPUs (AMD EPYC), summing to 19 s.", "Together these used 61 vCPU-minutes."]}}